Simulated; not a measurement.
{"formula": "YAl3N4", "space_group": "Cm", "property": "a dopant's or impurity's charge states, levels and formation energy", "of": {"defect": "interstitial Au"}, "series": ["Guests between the atoms in YAl3N4 (Cm)", "Au between the atoms in different crystals"], "results": {"r²SCAN": {"method": {"name": "r²SCAN supercell at one k-point, searched from several starting structures in PBEsol, corrected for its size, and set against HSE06's band edges", "program": "VASP 6.6.1 for the supercells and the alignment of the band edges, and our DFT code for the host's permittivities, gap in HSE06 and competing phases, with our own scripts for the search, the relaxations and the size correction", "known_error": "As it's run here, against 10 measured levels of interstitials (all in Si or Ge), this method was 0.08 eV off on average, or 7% of the gap (18% at worst), where guessing mid-gap is 27% off. Any that it didn't find in the gap (2) count as at its edge. That passed our mark. As it's run here, against 33 measured levels of 4d and 5d metals on a site (21 in Si or Ge), this method was 0.18 eV off on average, or 14% of the gap (35% at worst), and mostly too high, where guessing mid-gap is 26% off. Any that it didn't find in the gap (5) count as at its edge. That passed our mark. The tests of the method as it's run here weren't blind: the calculation, and our rules for which values count, were refined after results on those cases had been seen, though nothing was fitted to them. Formation energies were checked only for 8 interstitial 3d metals in Si, and were 0.43 eV (16%) from measured ones on average, and mostly too low.", "formation_energies": "They are VASP's, and aren't shifted to our DFT code's, since no repeat in that code gave one. Only one of the host's elements is set by our DFT code's formation energy of the host. VASP's PAW files here are lighter, and on 247 binary compounds such files' formation energies differed from our DFT code's by 2% on average, but by up to 0.6 eV an ion in oxides."}, "values": {"stable_charges": null, "transition_levels": null, "formation_energy_with_fermi_level_at_valence_band_top_eV": null, "formation_energy_with_fermi_level_in_mid_gap_eV": null}}, "HSE06": {"method": {"name": "HSE06 supercell at one k-point, with the atoms relaxed from where r²SCAN left them after a search in PBEsol, and corrected for its size", "program": "Our DFT code, after the semilocal runs in VASP 6.6.1, with our own scripts for the search, the relaxations and the size correction", "known_error": "As it's run here, against 9 measured levels of interstitials (all in Si or Ge), this method was 0.13 eV off on average, or 12% of the gap (28% at worst), where guessing mid-gap is 26% off. Any that it didn't find in the gap (2) count as at its edge. That missed our pass mark, since it lacked over a fifth of the levels. It gave no value for 1 more. As it's run here, against 33 measured levels of 4d and 5d metals on a site (21 in Si or Ge), this method was 0.12 eV off on average, or 10% of the gap (32% at worst), and mostly too high, where guessing mid-gap is 26% off. Any that it didn't find in the gap (6) count as at its edge. That passed our mark. The tests of the method as it's run here weren't blind: the calculation, and our rules for which values count, were refined after results on those cases had been seen, though nothing was fitted to them."}, "values": {"stable_charges": null, "transition_levels": null}}, "DD-RSH-CAM": {"method": {"name": "DD-RSH-CAM supercell at one k-point, with the atoms relaxed from where r²SCAN left them after a search in PBEsol, and corrected for its size", "program": "Our DFT code, after the semilocal runs in VASP 6.6.1, with our own scripts for the search, the relaxations and the size correction", "known_error": "As it's run here, against 9 measured levels of interstitials (all in Si or Ge), this method was 0.23 eV off on average, or 20% of the gap (54% at worst), and mostly too high, where guessing mid-gap is 26% off. Any that it didn't find in the gap (2) count as at its edge. That missed our pass mark, since it lacked over a fifth of the levels. It gave no value for 1 more. As it's run here, against 31 measured levels of 4d and 5d metals on a site (21 in Si or Ge), this method was 0.17 eV off on average, or 13% of the gap (32% at worst), and mostly too high, where guessing mid-gap is 25% off. Any that it didn't find in the gap (6) count as at its edge. That passed our mark. It gave no value for 2 more. The tests of the method as it's run here weren't blind: the calculation, and our rules for which values count, were refined after results on those cases had been seen, though nothing was fitted to them."}, "values": {"stable_charges": null, "transition_levels": null}}}, "explaining_quantities": {"about": "These are for the first supercell, and the charges that came out stable, except those whose energy is only an estimate. Each functional relaxes from the last one's structure, and stops once it's predicted to gain under 8 meV more (16 in r²SCAN, after its first step), so distances may be a few hundredths of an Å off its own minimum, or still the last one's. One k-point can split bonds that should be equal, by as much as 6% for a soft centre in a narrow gap, and so a splitting of that size doesn't show a real distortion. A guest's move off its site may be false too. Orbitals are Kohn–Sham ones at the supercell's one k-point, which misses the band edges, and count from that functional's own valence-band top with no correction for the cell's charge, so they aren't transition levels. The nearest atoms needn't all be bonded.", "host_band_edges_on_r²SCAN's_structure_with_the_mean_potentials_aligned": {"r²SCAN": {"valence_band_top_eV": 0.0, "conduction_band_bottom_eV": 2.99}, "HSE06": {"valence_band_top_eV": -0.67, "conduction_band_bottom_eV": 3.04}}, "r²SCAN": {"moments_and_shares": "within VASP's atomic spheres", "by_charge": {"+3": {"is_settled": false, "nearest_atoms_Å": {"N": [2.03, 2.19], "Al": [2.45, 2.72]}, "the_cell's_moment_μB": 0, "highest_filled_orbital": {"eV": -0.08, "percent_on_the_guest": 1}, "lowest_empty_orbital": {"eV": 2.51, "percent_on_the_guest": 4}}, "+1": {"is_settled": false, "nearest_atoms_Å": {"N": [1.96, 2.16], "Al": [2.4, 2.48]}, "largest_move_of_a_host_atom_Å": 1.23, "the_cell's_moment_μB": 0, "highest_filled_orbital": {"eV": -0.08, "percent_on_the_guest": 3}, "lowest_empty_orbital": {"eV": 3.34, "percent_on_the_guest": 21}}, "-2": {"is_settled": false, "nearest_atoms_Å": {"N": [2.42], "Al": [2.47, 2.58, 2.6, 2.75]}, "largest_move_of_a_host_atom_Å": 2.24, "the_cell's_moment_μB": 1, "moment_on_the_guest_μB": 0.1, "highest_filled_orbital": {"eV": 1.66, "percent_on_the_guest": 24}, "lowest_empty_orbital": {"eV": 2.39, "percent_on_the_guest": 25}}, "-3": {"is_settled": false, "nearest_atoms_Å": {"N": [2.45], "Al": [2.5, 2.53, 2.58]}, "largest_move_of_a_host_atom_Å": 2.3, "the_cell's_moment_μB": 0, "highest_filled_orbital": {"eV": 1.89, "percent_on_the_guest": 24}, "lowest_empty_orbital": {"eV": 2.44, "percent_on_the_guest": 25}}}}, "HSE06": {"moments_and_shares": "Hirshfeld's and Voronoi's, in our DFT code", "by_charge": {"+3": {"is_settled": false, "nearest_atoms_Å": {"N": [2.02, 2.17], "Al": [2.47, 2.72]}, "largest_move_of_a_host_atom_Å": 1.56, "the_cell's_moment_μB": 0, "highest_filled_orbital": {"eV": -0.06, "percent_on_the_guest": 3}, "lowest_empty_orbital": {"eV": 3.39, "percent_on_the_guest": 3}}, "+1": {"is_settled": false, "nearest_atoms_Å": {"N": [1.95, 2.14], "Al": [2.42, 2.49]}, "largest_move_of_a_host_atom_Å": 1.24, "the_cell's_moment_μB": 0, "highest_filled_orbital": {"eV": -0.06, "percent_on_the_guest": 3}, "lowest_empty_orbital": {"eV": 4.18, "percent_on_the_guest": 19}}, "-2": {"is_settled": false, "nearest_atoms_Å": {"N": [2.4], "Al": [2.5, 2.59, 2.6, 2.8]}, "largest_move_of_a_host_atom_Å": 2.25, "the_cell's_moment_μB": 1, "moment_on_the_guest_μB": 0.23, "highest_filled_orbital": {"eV": 2.12, "percent_on_the_guest": 24}, "lowest_empty_orbital": {"eV": 3.19, "percent_on_the_guest": 22}}, "-3": {"is_settled": false, "nearest_atoms_Å": {"N": [2.45], "Al": [2.5, 2.53, 2.58, 2.93], "Y": [3.04]}, "largest_move_of_a_host_atom_Å": 2.46, "the_cell's_moment_μB": 0, "highest_filled_orbital": {"eV": 2.16, "percent_on_the_guest": 23}, "lowest_empty_orbital": {"eV": 3.28, "percent_on_the_guest": 24}}}}}, "structure": {"host": {"relaxed_in": "r²SCAN", "relaxed_by": "our DFT code", "cell": {"a": 11.845, "b": 3.271, "c": 5.736, "beta": 118.34}, "sites": [["Y", "2a", 0, 0, 0], ["Al", "2a", 0.2359, 0, 0.8852], ["Al", "2a", 0.4979, 0, 0.4855], ["Al", "2a", 0.7508, 0, 0.414], ["N", "2a", 0.053, 0, 0.6809], ["N", "2a", 0.3036, 0, 0.2896], ["N", "2a", 0.5731, 0, 0.2669], ["N", "2a", 0.7878, 0, 0.784]], "starting_structure": "an ordered model of a disordered alloy, made by putting other elements into a structure from the Materials Project or the Crystallography Open Database and relaxing it with the learned potential PET-OMat"}, "defect_in_r²SCAN": {"supercell_vectors_Å": [[0.0, -9.812, 0.0], [9.133, 0.0, 5.029], [-8.634, -4.906, 5.067]], "the_16_nearest_atoms_from_the_guest_by_charge_Å": {"+3, not settled": [["N", -0.39, -0.66, 1.88], ["N", 0.68, 1.1, -1.76], ["Al", -0.15, -1.05, -2.21], ["Al", -1.39, 1.01, 2.11], ["Y", 2.63, 0.95, -0.13], ["Al", -0.16, 2.74, -0.77], ["N", -1.97, -0.78, -2.06], ["N", -0.35, 2.62, 1.32], ["N", 0.92, -2.4, -1.48], ["Al", 1.46, -0.68, 2.5], ["Y", -3.08, -0.71, -0.13], ["N", 2.85, -0.64, 1.25], ["N", 0.0, 0.75, -3.14], ["N", -3.01, 0.95, 1.22], ["Al", -1.3, -2.34, 2.09], ["Al", -2.04, 0.97, -2.69]], "+1, not settled": [["N", -1.27, 0.86, -1.23], ["N", 1.33, -1.06, 1.33], ["Al", 2.14, 0.7, 0.82], ["Al", -2.0, -1.45, 0.07], ["N", -0.77, -2.79, -0.62], ["Al", -1.88, 2.29, -0.13], ["Al", 1.09, -2.75, 0.34], ["N", 1.42, 2.29, 1.42], ["Y", -0.34, -1.08, 2.84], ["N", 2.91, 0.59, -0.78], ["Al", -0.57, 0.62, -2.97], ["N", -2.36, -1.15, 1.87], ["Y", 2.3, -1.0, -2.08], ["N", 0.37, -1.03, -3.25], ["Y", -0.31, 2.17, 2.77], ["N", -2.3, 2.17, 1.75]], "-2, not settled": [["N", -0.92, 1.81, -1.31], ["Al", -1.56, -1.85, 0.53], ["Al", -1.55, 1.98, 0.56], ["Al", -0.07, 0.2, -2.59], ["Al", 2.43, 0.0, 1.29], ["N", 1.89, 1.63, 1.97], ["Y", 2.42, -1.59, -1.4], ["Y", -2.85, 0.16, -1.54], ["N", 2.04, -1.64, 2.02], ["N", 3.34, -0.02, -0.26], ["N", 0.66, -1.67, -2.86], ["Y", 2.62, 1.54, -1.56], ["Y", 0.12, -1.57, 3.08], ["N", -0.79, -3.37, -0.4], ["Y", 0.0, 1.66, 3.12], ["N", -2.03, -1.69, 2.36]], "-3, not settled": [["N", -0.99, 1.84, -1.28], ["Al", -1.63, -1.8, 0.59], ["Al", -0.06, 0.18, -2.52], ["Al", -1.61, 1.93, 0.6], ["Al", 2.36, -0.02, 1.25], ["Y", 2.34, -1.6, -1.34], ["N", 1.85, 1.6, 2.01], ["Y", -2.85, 0.13, -1.47], ["Y", 2.54, 1.51, -1.47], ["N", 2.0, -1.65, 2.06], ["N", 3.38, -0.06, -0.24], ["N", 0.62, -1.73, -2.86], ["Y", 0.06, -1.59, 3.1], ["N", -0.85, -3.36, -0.34], ["Y", -0.06, 1.63, 3.13], ["N", -0.35, 3.41, 1.01]]}}}, "notes": {"on all the methods": ["Charges from +3 to −4 were calculated, in a supercell of 72 atoms whose images lie 9.8 Å apart. There, at one mean-value k-point, away from Γ, VASP relaxed 94 defect structures with PBEsol, and then, with r²SCAN, the best at each charge that the defect held. A relaxation stops, often at its first step in the second functional, once it is predicted to gain under 4 meV more in the first or 8 meV in the second (16 after its first step), and that gain is counted. One that runs out of steps may have up to 50 meV left. The size correction (after Kumagai and Oba) uses a static permittivity of 9.7 to 11.6 by axis. Its best at −4 was so far from stable in PBEsol that it was taken no further.", "Only its likeliest places were calculated, so a lower one may have been missed.", "A guest that takes a host atom's site, and leaves that atom between the others, can count as this defect too, but the search often misses such forms. The values aren't compared with those of the two as separate defects, which may cost less.", "Every value leaves out spin–orbit coupling, which in r²SCAN hardly changes the host's gap. It is strong in the 5d shell of Au, so any level or spin that involves that shell is less sure.", "The host was relaxed with its symmetry kept. On a coarser k-mesh that both codes took, VASP's gap with the supercell's PAW files differs from our DFT code's in HSE06 by −0.021 eV (−0.6%), and in DD-RSH-CAM by −0.032 eV (−0.8%).", "DD-RSH-CAM's share of exact exchange comes from the electronic permittivity in r²SCAN, and wasn't made self-consistent. Fitted to the screening in the random-phase approximation on r²SCAN's bands, its inverse range is 1.39 Å⁻¹.", "The search can miss a lower structure. In the quickest 59 settled defects of a random sample, twelve further random starting structures at each charge that they held lowered the least energy at some Fermi level by over 0.1 eV in 8, in r²SCAN's first supercell, and by up to 1.3 eV (26% of that gap). This record's search had no such random structures.", "To scale any error here, 0.1 eV is 2.7% of this crystal's gap in HSE06. The tests and other runs of ours that the methods' notes cite mostly used earlier builds of the programs."], "on r²SCAN": ["The band edges are HSE06's, by our DFT code, 3.7 eV apart, with the top placed by VASP. Aligned by the mean electrostatic potential, HSE06's valence-band top lies 0.67 eV below r²SCAN's, and its conduction-band bottom 0.05 eV above r²SCAN's, whose gap is 2.99 eV with the supercell's settings. Unless it is said below, a deep level stays put while those edges move, so its depth changes by that edge's shift.", "The defect's levels aren't settled, since at a charge of −1 a rearrangement reached the far half of the cell. Started from the same rearrangement, the perfect supercell gains nothing that matters in PBEsol, so the rearrangement is the defect's own, and reaches too far for this cell.", "The study goes on without counting those runs of the defect, so none of the numbers below is settled. That leaves no calculated state at a charge of −1, though one there may be stable. It may lie far lower, so any formation energy below may be far too high, and any charge beyond those that were calculated is a guess. As the Fermi level rises through the gap, the defect's charge goes from +3 to +1, then −2, then −3. (+3/+1) lies 0.09 eV above the valence-band top and 3.62 eV below the conduction-band bottom. It takes more than one electron at once (negative U), and there the charge +2 lies 0.58 eV higher. (+1/−2) isn't settled: at a charge of −1, a state that holds its hole may be missing. Whatever that state's energy, the charges 0 and −2 cross 2.65 eV above the valence-band top and 1.06 eV below the conduction-band bottom. The charge of +1 may not be stable at all, since the state at a charge of −1 may lie lower. (−2/−3) lies 3.62 eV above the valence-band top and 0.09 eV below the conduction-band bottom.", "At a charge of +3, it has 2 N at 2.03 to 2.19 Å and 1 Al at 2.45 Å, and one Al atom has moved 1.5 Å away from it, and two N have formed a bond of 1.58 Å. At a charge of +1, it has 2 N at 1.96 to 2.16 Å, and one Al atom has moved 1.2 Å away from it. At a charge of −2, with one unpaired electron and 50% of the atoms' spin on one Au, two Y and one N, it has 1 N at 2.42 Å and 4 Al at 2.47 to 2.75 Å, and one N atom has moved 2.2 Å away from it.", "Formation energy, not settled: 2.77 eV with the Fermi level in mid-gap (0.73 eV at the valence-band top and 1.38 eV at the conduction-band bottom), under the conditions of growth that favour the defect most, with a chemical potential, counted from the element at 0 K, of −0.05 eV for Au, in equilibrium with N₂ gas at 1000 K and 1 bar, solid YAu₃ from the Materials Project and solid YN from the Materials Project. These energies put the crystal 276 meV per atom above its competing phases of other formulas, so it is taken as level with them, which narrows the chemical potentials' range or fixes them.", "Its luminescence isn't settled, since its levels aren't, so these numbers are only for information. Of that relaxation, 0.20 eV is the correction for the cell's size, mostly for the ions' polarisation beyond it. The motion and its forces are only those within the cell. An atom moves by 1.5 Å or more, even to the nearest copy of the final structure. By the forces that set off that motion, the phonons' mean energy is 39 meV, and so the Huang–Rhys factor is 37. That makes the band 0.56 eV wide at half its height in the cold, and 0.70 eV at 300 K. The two states' parabolas cross 0.26 eV up, which is the classical barrier to capture without light. Any error in HSE06's gap passes into these energies. That isn't among the levels above, since the state at a charge of 0 misses being stable by 0.02 eV where it comes nearest. In that state, with one unpaired electron and 69% of the atoms' spin on three N and one Au, it has 3 N at 2.35 to 2.46 Å and 3 Al at 2.39 to 2.52 Å, and 2 N atoms have moved 0.9 Å off their sites.", "At a charge of −1, −2, −3 and −4 at least one starting structure didn't settle, or moved atoms too far out for this cell, and is left out. Where Au has a partly filled d or f shell, its levels are less sure, since r²SCAN misplaces such a shell. That near the valence-band top, and at so high a charge, (+3/+1) may not lie in the gap at all, given the error of the correction for the cell's size. That near the conduction-band bottom, and at so high a charge, (−2/−3) may not lie in the gap at all, given the error of the correction for the cell's size. The search stops at a charge of −4, though the defect may have room for more electrons. So a level may be missing, and the formation energy too high where the Fermi level is high. Runs beyond it were made, but some didn't settle or moved atoms too far out for this cell. No sure result came of the search for a distortion that traps an electron at a charge of +3, so a lower state at a charge of +2 may have been missed.", "These further numbers aren't settled. A state at a charge of −1 isn't counted, since a rearrangement reached the far half of the cell. If it is counted, then by r²SCAN's own states, at +3, +2, +1, 0, −1, −2 and −3, (+1/−1) lies 1.58 eV below the conduction-band bottom, (−1/−3) lies 0.05 eV below the conduction-band bottom and the metastable (−1/−2) lies 0.00 eV below the conduction-band bottom. At a charge of +2 the search for a trapped electron found one that is bound by 3.19 eV, but its level reached the gap's other edge, where this method can't follow it.", "The chemical potentials rest on energies at 0 K in r²SCAN, by our DFT code, of the elements, the host and any competing phases, each relaxed within its symmetry and searched for lower magnetic states in small cells. Those phases were picked from lists of known and predicted crystals by earlier calculations and learned potentials' estimates, so one may have been missed. Unmeasured cells that seem to be only the host with a little of the guest weren't counted.", "At a charge of −2 and −3 it has in effect taken one N's site in the first supercell, so the atom without a site is the host's.", "Only the nearest neighbours are listed, so longer bonds may be left out."], "on HSE06": ["The defect's levels aren't settled, since at a charge of −1 a rearrangement reached the far half of the cell. Started from the same rearrangement, the perfect supercell gains nothing that matters in PBEsol, so the rearrangement is the defect's own, and reaches too far for this cell. The study goes on without counting those runs of the defect, so none of the numbers below is settled. That leaves no calculated state at a charge of −1, though one there may be stable. It may lie far lower, so any formation energy below may be far too high, and any charge beyond those that were calculated is a guess.", "Our DFT code then relaxed the perfect cell and seven of the defect's structures in HSE06, on the same lattice. The perfect cell's atoms moved by up to 0.01 Å, which gained 0.02 eV, and the defect's structures were given the same moves beforehand. The valence-band top and the gap of 3.73 eV are HSE06's by our DFT code for the crystal's own cell, whose atoms were relaxed likewise, but on a k-mesh and with its symmetry kept. That widened the gap by 0.02 eV.", "At each structure's end our DFT code searched for a lower electronic state, with the net spin free. The atoms were held in that search, so it can miss a state that is lower only once they have moved. For the states that count it found none more than 0.03 eV lower.", "As the Fermi level rises through the gap, the defect's charge goes from +3 to +1, then −2, then −3. (+3/+1) lies 0.05 eV above the valence-band top and 3.68 eV below the conduction-band bottom. It takes more than one electron at once (negative U), and there the charge +2 lies 0.23 eV higher. (+1/−2) isn't settled: at a charge of −1, a state that holds its hole may be missing. Whatever that state's energy, the charges 0 and −2 cross 2.58 eV above the valence-band top and 1.15 eV below the conduction-band bottom. The charge of +1 may not be stable at all, since the state at a charge of −1 may lie lower. (−2/−3) lies 3.42 eV above the valence-band top and 0.31 eV below the conduction-band bottom.", "Counting from the valence-band top, the study from r²SCAN's energies, in HSE06's gap of 3.71 eV on r²SCAN's structure, has (+3/+1) at 0.09 eV; (+1/−2) unsettled at 2.66 eV; (−2/−3) at 3.62 eV.", "At a charge of +3, it has 2 N at 2.02 to 2.17 Å, and one Al atom has moved 1.6 Å away from it, and two N have formed a bond of 1.57 Å. At a charge of +1, it has 2 N at 1.95 to 2.14 Å, and one Al atom has moved 1.2 Å away from it. At a charge of −2, with one unpaired electron, it has 1 N at 2.40 Å and 4 Al at 2.50 to 2.80 Å, and one N atom has moved 2.2 Å away from it. At a charge of −3, it has 1 N at 2.45 Å and 4 Al at 2.50 to 2.93 Å, and one N atom has moved 2.5 Å away from it.", "The defect's own relaxation in HSE06 gained 0.03 eV at +3, 0.16 eV at +2, 0.02 eV at +1, 0.02 eV at 0, 0.03 eV at −2 and 0.15 eV at −3.", "Its luminescence isn't settled, since its levels aren't, so these numbers are only for information. Of that relaxation, 0.21 eV is the correction for the cell's size, mostly for the ions' polarisation beyond it. The motion and its forces are only those within the cell. An atom moves by 1.5 Å or more, even to the nearest copy of the final structure. By the forces that set off that motion, the phonons' mean energy is 42 meV, and so the Huang–Rhys factor is 36. That makes the band 0.60 eV wide at half its height in the cold, and 0.73 eV at 300 K. The two states' parabolas cross 0.26 eV up, which is the classical barrier to capture without light. Any error in HSE06's gap passes into these energies. That isn't among the levels above, since the state at a charge of 0 misses being stable by 0.16 eV where it comes nearest. In that state, with one unpaired electron and 59% of the atoms' spin on one Au and three N, it has 3 N at 2.33 to 2.44 Å and 3 Al at 2.41 to 2.55 Å, and 2 N atoms have moved 0.9 Å off their sites.", "At a charge of −1, −2, −3 and −4 at least one starting structure didn't settle, or moved atoms too far out for this cell, and is left out. Where Au has a partly filled d or f shell, its levels are less sure, since its starting structures and spins come from semilocal functionals, and a hybrid too can misplace such a shell. That near the valence-band top, and at so high a charge, (+3/+1) may not lie in the gap at all, given the error of the correction for the cell's size. The search stops at a charge of −4, though the defect may have room for more electrons. So a level may be missing where the Fermi level is high. Runs beyond it were made, but some didn't settle or moved atoms too far out for this cell. No sure result came of the search for a distortion that traps an electron at a charge of +3, so a lower state at a charge of +2 may have been missed.", "These further numbers aren't settled. A state at a charge of −1 isn't counted, since a rearrangement reached the far half of the cell before the hybrid's own relaxation. If it is counted, then by HSE06's own states, at +3, +2, +1, 0, −1, −2 and −3, (+1/−1) lies 1.58 eV below the conduction-band bottom, (−1/−3) lies 0.19 eV below the conduction-band bottom and the metastable (−1/−2) lies 0.07 eV below the conduction-band bottom.", "At a charge of −2 and −3 it has in effect taken one N's site in the first supercell, so the atom without a site is the host's.", "Only the nearest neighbours are listed, so longer bonds may be left out."], "on DD-RSH-CAM": ["The defect's levels aren't settled, since at a charge of −1 a rearrangement reached the far half of the cell. Started from the same rearrangement, the perfect supercell gains nothing that matters in PBEsol, so the rearrangement is the defect's own, and reaches too far for this cell. The study goes on without counting those runs of the defect, so none of the numbers below is settled. That leaves no calculated state at a charge of −1, though one there may be stable. It may lie far lower, so any formation energy below may be far too high, and any charge beyond those that were calculated is a guess.", "Our DFT code then relaxed the perfect cell and seven of the defect's structures in DD-RSH-CAM, on the same lattice. The perfect cell's atoms moved by up to 0.01 Å, which gained 0.03 eV, and the defect's structures were given the same moves beforehand. The valence-band top and the gap of 4.26 eV are DD-RSH-CAM's by our DFT code for the crystal's own cell, whose atoms were relaxed likewise, but on a k-mesh and with its symmetry kept. That widened the gap by 0.04 eV. DD-RSH-CAM's share of exact exchange falls from 100% at short range to 20% at long range, which is the inverse of the crystal's electronic permittivity, and is half way between at 0.3 Å.", "At each structure's end our DFT code searched for a lower electronic state, with the net spin free. The atoms were held in that search, so it can miss a state that is lower only once they have moved. For the states that count it found none more than 0.03 eV lower.", "Its levels in DD-RSH-CAM aren't settled, since not every run finished soundly.", "Counting from the valence-band top, the study from r²SCAN's energies, in HSE06's gap of 3.7 eV, has (+3/+1) at 0.09 eV; (+1/−2) unsettled at 2.66 eV; (−2/−3) at 3.62 eV. That puts (+3/+1) 3.62 eV and (−2/−3) 0.09 eV below HSE06's conduction-band bottom.", "These further numbers aren't settled. A state at a charge of −1 isn't counted, since a rearrangement reached the far half of the cell before the hybrid's own relaxation. A state at a charge of 0 isn't counted, since in the hybrid even the atoms far from the defect moved a long way. If they are counted, then by DD-RSH-CAM's own states, at +3, +2, +1, 0, −1, −2 and −3, (+3/+1) lies 0.45 eV above the valence-band top, (+1/−1) lies 1.73 eV below the conduction-band bottom, (−1/−3) lies 0.23 eV below the conduction-band bottom and the uncounted state at a charge of 0 misses being stable by 0.16 eV."]}, "run_times": ["HSE06 single point, with a search for lower states, in our DFT code, 2 runs (72 to 73 atoms): 105 to 175 s each on 8 vCPUs (AMD EPYC).", "HSE06 relaxation, with a search for lower states, in our DFT code, 8 runs (72 to 73 atoms): 117 to 1,515 s each on 8 vCPUs (AMD EPYC, Intel Xeon).", "HSE06 band edges of the host in our DFT code (8 atoms): 15 s on 16 vCPUs (AMD EPYC).", "HSE06 relaxation of the host's own cell in our DFT code (8 atoms): 34 s on 8 vCPUs (AMD EPYC).", "HSE06 band edges of the host in our DFT code (8 atoms): 35 s on 8 vCPUs (Intel Xeon).", "DD-RSH-CAM single point, with a search for lower states, in our DFT code (72 atoms): 261 s on 8 vCPUs (AMD EPYC).", "DD-RSH-CAM relaxation, with a search for lower states, in our DFT code, 8 runs (72 to 73 atoms): 179 to 7,317 s each on 8 vCPUs (AMD EPYC, Intel Xeon).", "DD-RSH-CAM band edges of the host in our DFT code (8 atoms): 25 s on 16 vCPUs (AMD EPYC).", "DD-RSH-CAM relaxation of the host's own cell in our DFT code (8 atoms): 42 s on 8 vCPUs (AMD EPYC).", "DD-RSH-CAM band edges of the host in our DFT code (8 atoms): 39 s on 8 vCPUs (AMD EPYC)."]}